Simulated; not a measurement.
{"material": "amorphous SiO₂", "defect": "Ca in place of Si", "method": "These results are calculated by density functional theory, in the hybrid HSE06 unless a key names another functional. The film is modelled by 6 periodic cells, with no surface, which were chosen from 12 for a low energy, a wide gap and few dangling bonds. First the learned potential PET-MAD-S 1.6 quenched them from the melt at about 80 K/ps, with springs to keep hot anions from pairing. r²SCAN then aged each by keeping whichever of over 100 local disturbances lowered it, and r²SCAN+rVV10 relaxed it to zero stress. Plain r²SCAN then relaxed its atoms once more. Each site is a random Si atom of a cell. The film only relaxes about the defect, and isn't melted or annealed with it, so an impurity that was there during growth may be bonded otherwise. Our plane-wave PAW DFT code relaxed each charge at fixed volume and spin, first in r²SCAN (500 eV) from distorted starts and from the neighbouring charges' structures, and then in HSE06 (450 eV) from the best of those, at the k-point (¼, ¼, ¼), with Γ too for the band edges. Spin–orbit coupling and zero-point motion are left out. Charged cells have Kumagai and Oba's correction, and vertical levels that of Gake et al., both in our own code, with the film's dielectric constants from perturbation theory in r²SCAN, at Γ in one to three of its cells.", "known_error": "In our tests, mostly on vacancies, H and main-group guests in oxides and nitrides, a site's thermodynamic level in HSE06 moved by 0.05 eV in VASP at the same structures (root mean square), by 0.2 in a cell four times as large, and by 0.2 with 60% more starts, which moved a mean of six sites by 0.1. Most hardly moved, and a few by 1 eV or more. Those starts moved HSE06's vertical levels by 0.4 eV, and formation energies in both HSE06 and r²SCAN by 0.2, apart from two sites in Si₃N₄. Where we compared them, HSE06's gaps of such cells lay from about 1.5 eV under measured ones (SiO₂ and AlN) to about 1 over (Nb₂O₅), so whether a level near an edge is in a real film's gap isn't settled.", "check_against_measurements": "In HSE06, eleven vertical levels in amorphous oxides were 0.9 eV from measured absorption, photoemission and detrapping energies (root mean square), which misses our bar of 0.6, though an absorption also has the attraction that these leave out. The error in a change was 1.2 eV, against 2.1 for predicting none. HSE06's thermodynamic levels in two silicate glasses failed against redox potentials in melts: under 80% of pairs were in order, and changes were worse than predicting none. A melt compensates each charge and these cells don't, and the errors follow the defect's charge, by about 1 eV for each unit.", "warnings": ["Some of these results are doubtful; see the notes after them."], "definitions": "A level is the Fermi level at which two relaxed charges are equal in energy, whatever barrier lies between them. A vertical level keeps the atoms of its first charge, and has no attraction between electron and hole. Each method's edges are its own highest filled and lowest empty levels of the same cell with nothing added. They can be tail states, and they and the film's own traps can lie on the miscoordinated atoms that a fast quench leaves. U is the level at which a charge gains an electron less that at which it loses one. It is given only at sites where every carrier is on or beside the defect, and the spin on the Ca changes in both steps with no bond between anions made or broken, so its mean needn't be the difference of the mean levels. A carrier counts as spread if under about half of it lies in a sphere of 15 atoms' volume. So small a cell can't hold a shallow, hydrogen-like state. A state with no unpaired electron is spin-restricted. Each method has its own state of each charge, which is the lowest that it found, except that one with a spread carrier has to be 0.7 eV lower to count, and one with a carrier trapped elsewhere 0.5 eV. Charges that weren't tried can be lower, as the film itself can trap further carriers. A bond is any contact within 0.45 Å of the covalent radii's sum that no third atom bridges at over 80°. Formation energies have the Fermi level at the method's own valence edge, and exchange atoms with fcc Ca and Si. They leave out what the glass itself gained, where undoing the defect shows a gain. If the Ca held all the change, its formal valence would be the charge plus 4. An atom's spin or share is that in its Voronoi cell.", "charges_tried": ["0", "−1", "−2"], "site": "6 of 6", "place_angstrom": [6.69, 2.12, 11.11], "bonds_of_the_Si_that_was_there_in_r2scan": "O at 1.58, O at 1.61, O at 1.62, O at 1.62 Å", "the_host_cells_atoms_by_number_of_bonds_in_r2scan": {"O": {"2": 72}, "Si": {"4": 36}}, "structure_before_relaxing_made_from_the_r2scan_host": {"lattice_angstrom": [[11.895, -0.315, -0.535], [-0.315, 11.763, -0.245], [-0.535, -0.245, 11.568]], "positions_angstrom": {"O1": [7.01, 2.31, 7.44], "O2": [3.79, 7.68, 5.48], "O3": [6.27, 6.72, 5.61], "O4": [5.13, 6.77, 0.76], "O5": [3.93, 9.84, 2.13], "O6": [6.2, 2.15, 0.77], "O7": [4.77, 0.91, 2.58], "O8": [8.99, 0.63, 6.83], "O9": [10.83, 5.07, 5.82], "O10": [11.4, 1.51, 8.77], "O11": [4.18, 3.23, 3.4], "O12": [0.66, 2.2, 5.0], "O13": [10.05, 10.08, 6.47], "O14": [0.04, 6.63, 8.41], "O15": [2.13, 10.5, 0.28], "O16": [8.41, 5.44, 6.81], "O17": [2.08, 1.24, 6.97], "O18": [3.14, 10.77, 6.29], "O19": [2.69, 3.73, 0.5], "O20": [10.22, 3.77, 8.01], "O21": [8.09, 3.7, -0.16], "O22": [11.34, 9.87, 0.41], "O23": [8.19, 1.07, -0.55], "O24": [7.39, 6.51, 1.95], "O25": [7.14, 1.1, 5.07], "O26": [2.71, 5.65, 10.67], "O27": [1.07, 5.8, 0.58], "O28": [11.13, 7.71, 5.82], "O29": [10.66, 0.18, 4.89], "O30": [2.34, 1.82, 2.39], "O31": [4.39, 5.68, 4.0], "O32": [10.57, 6.44, 10.13], "O33": [2.72, 7.92, 7.86], "O34": [10.15, 0.17, 10.63], "O35": [3.76, 1.35, 0.21], "O36": [8.92, 3.07, 5.81], "O37": [5.31, 3.92, 5.64], "O38": [3.78, 5.61, 7.1], "O39": [8.96, 4.37, 2.26], "O40": [5.44, 11.28, 0.52], "O41": [9.53, -0.34, 1.28], "O42": [0.64, 4.11, 9.96], "O43": [2.88, 8.02, 0.55], "O44": [6.59, 4.36, 3.34], "O45": [10.07, 8.13, 8.19], "O46": [5.7, 10.63, 5.77], "O47": [10.46, 4.79, 0.2], "O48": [4.04, 7.93, 10.1], "O49": [5.84, 2.22, 9.77], "O50": [2.49, 10.02, 9.41], "O51": [0.55, 3.34, 7.46], "O52": [8.44, 6.0, 4.28], "O53": [2.68, 3.6, 5.96], "O54": [6.37, 9.0, 1.28], "O55": [4.45, 3.1, 7.88], "O56": [3.46, 1.0, 4.77], "O57": [0.42, 8.62, 10.13], "O58": [10.0, 2.28, 0.91], "O59": [5.52, 7.82, 3.32], "O60": [1.1, 1.72, 0.12], "O61": [11.25, 7.17, 1.14], "O62": [8.12, 10.59, 4.76], "O63": [6.15, 10.86, 3.13], "O64": [8.51, 7.96, 6.07], "O65": [1.36, 9.08, 2.39], "O66": [5.13, 0.51, 7.88], "O67": [4.7, 9.65, 8.07], "O68": [0.16, 11.23, 9.79], "O69": [-0.16, 0.5, 3.05], "O70": [0.94, 11.39, 4.85], "O71": [10.65, 9.41, 2.6], "O72": [1.41, 6.48, 6.14], "Si73": [2.58, 0.16, 5.86], "Si74": [11.22, 7.31, 8.96], "Si75": [-0.22, 8.99, 2.05], "Si76": [2.59, 9.38, 1.37], "Si77": [11.45, 6.03, 0.0], "Si78": [4.05, 4.07, 6.67], "Si79": [5.48, 10.26, 1.8], "Si80": [9.93, 8.48, 6.62], "Si81": [5.12, 0.99, 1.01], "Si82": [1.14, 10.05, 10.3], "Si83": [6.65, 11.24, 4.6], "Si84": [9.39, 3.79, 0.82], "Si85": [8.01, 1.81, 6.27], "Si86": [10.57, 10.74, 1.59], "Si87": [7.88, 6.53, 5.71], "Si88": [9.61, 0.86, 0.18], "Si89": [4.62, 10.83, 6.95], "Si90": [1.51, 4.69, 11.2], "Si91": [9.32, 11.23, 5.64], "Si92": [5.01, 7.03, 4.63], "Si93": [6.11, 7.49, 1.82], "Si94": [2.91, 6.91, 6.63], "Si95": [7.85, 5.31, 2.94], "Si96": [2.47, 2.16, 0.8], "Si97": [-0.25, 3.35, 8.85], "Si98": [0.13, 0.71, 4.62], "Si99": [1.46, 2.62, 6.36], "Si100": [9.59, 4.33, 6.61], "Si101": [5.17, 4.27, 4.07], "Si102": [5.61, 2.02, 8.21], "Si103": [-0.3, 0.79, 10.53], "Si104": [3.52, 8.88, 8.88], "Si105": [3.64, 1.73, 3.36], "Si106": [3.45, 6.96, 11.27], "Si107": [-0.07, 6.61, 6.78], "Ca108": [6.69, 2.12, 11.11]}}, "gap_in_hse06_ev": 7.48, "gap_in_r2scan_ev": 6.37, "levels": [{"charges": "0/−1", "above_valence_edge_in_hse06_ev": 3.7, "below_conduction_edge_in_hse06_ev": 3.78, "above_valence_edge_in_r2scan_ev": 2.58, "notes_on_hse06": ["Here the spin changes on the atoms beside the Ca, and hardly on the Ca itself."]}, {"charges": "−1/−2", "above_valence_edge_in_hse06_ev": 3.94, "below_conduction_edge_in_hse06_ev": 3.55, "above_valence_edge_in_r2scan_ev": 3.18, "notes_on_hse06": ["Here the spin changes on the atoms beside the Ca, and hardly on the Ca itself."]}], "vertical_levels": [{"from_charge": "−1", "to_charge": "0", "above_valence_edge_in_hse06_ev": 1.27, "below_conduction_edge_in_hse06_ev": 6.21}, {"from_charge": "−1", "to_charge": "−2", "above_valence_edge_in_hse06_ev": 6.19, "below_conduction_edge_in_hse06_ev": 1.29}, {"from_charge": "−2", "to_charge": "−1", "above_valence_edge_in_hse06_ev": 2.59, "below_conduction_edge_in_hse06_ev": 4.89}], "states_in_hse06": [{"charge": "0", "unpaired_electrons": 0, "carriers": "on or beside the defect", "lowest_of_the_charges_tried_at_fermi_levels": "below 3.70 eV", "formation_energy_in_r2scan_ev": 5.92, "bonds_of_the_added_Ca": "O at 2.07, O at 2.07, O at 2.74 Å", "new_bonds_between_anions": ["O6–O23 at 1.45 Å"], "other_minima": [{"uncorrected_energy_over_this_in_hse06_ev": 0.14, "unpaired_electrons": 0}, {"uncorrected_energy_over_this_in_hse06_ev": 1.37, "unpaired_electrons": 2}], "unpaired_electrons_tried_in_either_method": [0, 2], "starts": {"HSE06": 4, "r²SCAN": 24}, "largest_force_ev_per_angstrom": 0.031, "relaxed_positions_of_atoms_that_moved_over_0.15_angstrom": {"O4": [5.26, 6.71, 0.68], "O6": [7.03, 1.67, 0.56], "O7": [5.28, 1.25, 2.37], "O13": [9.93, 10.07, 6.62], "O17": [2.26, 1.24, 6.72], "O18": [3.27, 10.76, 6.1], "O19": [2.92, 3.69, 0.31], "O21": [8.15, 4.37, 0.03], "O23": [7.92, 0.99, -0.37], "O27": [1.23, 5.77, 0.5], "O29": [10.88, 0.03, 5.02], "O30": [2.69, 1.63, 2.13], "O32": [10.59, 6.26, 10.17], "O34": [10.12, 0.43, 10.79], "O35": [4.23, 1.49, 0.03], "O39": [9.12, 4.48, 2.46], "O40": [5.48, 11.12, 0.48], "O42": [0.77, 4.08, 9.86], "O43": [3.0, 8.01, 0.66], "O46": [5.85, 10.61, 5.84], "O47": [10.76, 4.65, 0.46], "O49": [5.68, 2.31, 9.78], "O50": [2.32, 9.99, 9.33], "O51": [0.59, 3.19, 7.41], "O56": [3.73, 0.91, 4.51], "O57": [0.36, 8.53, 10.24], "O58": [9.7, 2.36, 1.03], "O60": [1.41, 1.63, -0.06], "O64": [8.41, 7.97, 6.23], "O68": [-0.07, 11.12, 9.88], "O70": [1.13, 11.41, 4.6], "Si73": [2.77, 0.17, 5.61], "Si77": [11.57, 5.94, 0.04], "Si80": [9.85, 8.47, 6.75], "Si81": [5.56, 0.93, 0.81], "Si84": [9.36, 3.96, 0.93], "Si88": [9.46, 0.96, 0.3], "Si90": [1.63, 4.66, 11.1], "Si96": [2.79, 2.08, 0.58], "Si105": [3.95, 1.72, 3.14], "Ca108": [5.61, 3.83, 11.18]}}, {"charge": "−1", "unpaired_electrons": 1, "carriers": "on or beside the defect", "lowest_of_the_charges_tried_at_fermi_levels": "above 3.70 eV and below 3.94 eV", "formation_energy_in_r2scan_ev": 8.5, "correction_included_in_hse06_ev": 0.33, "bonds_of_the_added_Ca": "O at 2.12, O at 2.17, O at 2.23, O at 2.25, O at 2.76 Å", "atoms_with_most_spin": [{"atom": "O23", "spin": 0.52, "from_the_added_atom_angstrom": 2.2, "bonds": "Si at 1.60, Ca at 2.23 Å"}, {"atom": "O6", "spin": 0.45, "from_the_added_atom_angstrom": 2.3, "bonds": "Si at 1.61, Ca at 2.25 Å"}], "other_minima": [{"uncorrected_energy_over_this_in_hse06_ev": -0.17, "unpaired_electrons": 1, "carriers": "some trapped elsewhere in the film"}], "unpaired_electrons_tried_in_either_method": [1], "starts": {"HSE06": 4, "r²SCAN": 11}, "largest_force_ev_per_angstrom": 0.045, "relaxed_positions_of_atoms_that_moved_over_0.15_angstrom": {"O1": [6.87, 2.18, 7.63], "O5": [4.01, 10.04, 2.04], "O6": [6.86, 2.09, 0.7], "O7": [5.13, 1.1, 2.44], "O13": [9.97, 10.04, 6.63], "O17": [2.16, 1.17, 6.77], "O18": [3.03, 10.56, 5.96], "O19": [2.86, 3.81, 0.41], "O21": [8.59, 4.48, -0.21], "O23": [8.31, 1.09, -0.7], "O25": [7.08, 1.02, 5.22], "O26": [2.82, 5.75, 10.57], "O27": [1.32, 5.95, 0.53], "O28": [11.01, 7.69, 5.94], "O29": [10.7, 0.16, 5.07], "O30": [2.58, 1.76, 2.18], "O32": [10.59, 6.31, 10.27], "O34": [10.35, 0.41, 10.94], "O35": [4.19, 1.58, 0.13], "O36": [8.79, 3.03, 6.0], "O39": [9.04, 4.5, 2.43], "O40": [5.66, 11.32, 0.44], "O43": [2.99, 8.14, 0.56], "O45": [9.98, 8.05, 8.34], "O46": [5.68, 10.38, 5.6], "O47": [10.99, 4.74, 0.75], "O49": [5.31, 1.48, 9.65], "O50": [2.33, 10.0, 9.28], "O56": [3.52, 0.84, 4.51], "O58": [9.85, 2.41, 1.05], "O60": [1.52, 1.69, -0.16], "O61": [11.47, 7.3, 1.18], "O64": [8.4, 7.96, 6.26], "O65": [1.47, 9.29, 2.37], "O66": [4.91, 0.5, 7.21], "O67": [4.57, 9.71, 7.94], "O68": [-0.01, 11.17, 9.79], "O69": [-0.32, 0.62, 3.08], "O70": [0.89, 11.41, 4.68], "Si73": [2.59, 0.09, 5.62], "Si74": [11.17, 7.23, 9.08], "Si75": [-0.12, 9.14, 2.06], "Si76": [2.68, 9.53, 1.31], "Si77": [11.66, 6.05, 0.16], "Si79": [5.59, 10.36, 1.73], "Si80": [9.84, 8.45, 6.78], "Si81": [5.58, 1.12, 0.85], "Si84": [9.54, 4.02, 0.94], "Si85": [7.89, 1.74, 6.45], "Si88": [9.58, 1.02, 0.29], "Si89": [4.5, 10.7, 6.66], "Si90": [1.65, 4.76, 11.13], "Si96": [2.8, 2.21, 0.63], "Si102": [5.31, 1.75, 8.14], "Si105": [3.84, 1.68, 3.18], "Ca108": [6.89, 2.81, 10.31]}}, {"charge": "−2", "unpaired_electrons": 0, "lowest_of_the_charges_tried_at_fermi_levels": "above 3.94 eV", "formation_energy_in_r2scan_ev": 11.68, "correction_included_in_hse06_ev": 1.55, "bonds_of_the_added_Ca": "O at 2.16, O at 2.17, O at 2.18, O at 2.19 Å", "unpaired_electrons_tried_in_either_method": [0], "starts": {"HSE06": 2, "r²SCAN": 9}, "largest_force_ev_per_angstrom": 0.034, "relaxed_positions_of_atoms_that_moved_over_0.15_angstrom": {"O1": [6.91, 2.2, 7.56], "O5": [4.07, 10.06, 2.03], "O6": [7.0, 2.21, 1.0], "O7": [5.14, 1.06, 2.63], "O15": [2.24, 10.56, 0.15], "O17": [2.14, 1.15, 6.84], "O18": [3.04, 10.58, 5.98], "O19": [2.85, 3.87, 0.46], "O21": [8.63, 4.52, -0.29], "O22": [11.51, 10.0, 0.35], "O23": [9.07, 1.13, -1.22], "O25": [7.15, 0.99, 5.2], "O26": [2.83, 5.77, 10.56], "O27": [1.33, 6.0, 0.53], "O30": [2.6, 1.7, 2.06], "O32": [10.61, 6.34, 10.27], "O34": [10.98, 0.57, 11.32], "O35": [4.48, 1.79, 0.27], "O36": [8.87, 3.0, 5.98], "O39": [9.03, 4.47, 2.38], "O40": [5.77, 11.43, 0.54], "O41": [9.63, -0.22, 1.09], "O43": [3.04, 8.14, 0.56], "O45": [10.03, 8.04, 8.31], "O46": [5.67, 10.39, 5.6], "O47": [11.0, 4.8, 0.77], "O48": [4.09, 8.06, 10.04], "O49": [5.42, 1.43, 9.64], "O50": [2.37, 9.99, 9.25], "O56": [3.38, 0.89, 4.52], "O58": [9.91, 2.46, 0.96], "O60": [2.03, 1.65, -0.56], "O61": [11.51, 7.34, 1.18], "O62": [8.16, 10.5, 4.89], "O63": [6.35, 10.83, 3.1], "O64": [8.46, 7.92, 6.22], "O65": [1.53, 9.3, 2.37], "O66": [4.93, 0.53, 7.21], "O67": [4.6, 9.72, 7.93], "O68": [0.03, 11.14, 9.76], "O69": [-0.22, 0.65, 3.07], "O71": [10.74, 9.58, 2.51], "Si73": [2.55, 0.09, 5.66], "Si75": [-0.06, 9.18, 2.03], "Si76": [2.74, 9.54, 1.3], "Si77": [11.68, 6.09, 0.16], "Si79": [5.65, 10.38, 1.73], "Si81": [5.78, 1.26, 1.1], "Si84": [9.55, 4.04, 0.88], "Si85": [7.96, 1.72, 6.44], "Si86": [10.64, 10.9, 1.45], "Si88": [9.91, 1.09, 0.08], "Si89": [4.51, 10.73, 6.67], "Si90": [1.66, 4.79, 11.15], "Si96": [2.99, 2.25, 0.57], "Si102": [5.4, 1.77, 8.15], "Si103": [0.05, 0.87, 10.59], "Si105": [3.78, 1.67, 3.18], "Si106": [3.54, 7.07, 11.22], "Ca108": [7.08, 2.49, 10.53]}}], "notes_on_the_results": {"warnings": ["HSE06 often shares a hole between two O in silica, as at five of our six sites of Al there, where spin resonance finds it on one."]}}